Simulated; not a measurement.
{"formula": "Sr(AsF6)2", "space_group": "I-42d", "property": "lattice thermal conductivity", "of": {"temperature_K": 300}, "method": {"name": "the phonons' Boltzmann equation by relaxation times, with three-phonon and isotope scattering, and wave-like tunnelling between branches, on forces from r²SCAN", "program": "The DFT code and phono3py 4.13, with our own scripts for the force constants", "known_error": "In our tests near 300 K, some in PBEsol, crystals that were too anharmonic for this method or had imaginary modes came out at 0.3 to 4 times the measured value."}, "notes": ["The crystal is taken as perfectly ordered, and any mixing of its elements on one kind of site, as in a solid solution, would usually lower the conductivity, and greatly if their masses differ widely.", "An element's sites are numbered in the order in which the structure lists them.", "Wavevectors q are in the reciprocal axes of the conventional cell.", "The remaining notes are on the crystal's structure and ground state.", "The gap of a halide in r²SCAN is typically 25 to 35% too narrow, by our tests."], "caution": "Some of these results are doubtful; see the notes after them.", "structure": {"cell": {"a": 7.994, "c": 16.248}, "sites": [["Sr", "4a", 0, 0, 0], ["As", "8c", 0, 0, 0.2202], ["F", "16e", 0.0506, 0.1398, 0.8601], ["F", "16e", 0.0553, 0.1456, 0.7087], ["F", "16e", 0.0756, 0.2075, 0.2169]], "relaxed_in": "r²SCAN", "starting_structure": "a guess, made by putting other elements into another crystal's structure, and relaxing or resizing it with learned potentials"}, "values": {"conductivity_W_per_m_K": null}, "ground_state": {"method": "r²SCAN", "program": "dft", "energy_above_hull_meV_per_atom": 0, "magnetic_order": "none"}, "notes_on_the_results": {"notes": ["The conductivity isn't settled, since the fitted force constants give imaginary phonons, among them one of 5i cm⁻¹ at q = (2/5, 0, 0) (in the Brillouin zone of I-42d), moving the atoms mostly perpendicular to c, with 52% of its kinetic energy on F (19% on F3 and 18% on F1), 27% on As and 21% on Sr, which may be the fit's error or a real instability.", "With the imaginary modes simply left out, phono3py gives 0.55 W/(m K) at 300 K, as a mean over directions, with principal values from 0.49 to 0.57. That is by relaxation times and tunnelling, and without four-phonon scattering. It may be far off, and counts as no value. In our test in DFT, five real crystals with modes of up to 110i cm⁻¹ came out at 0.3 to 1.9 times their measured conductivities.", "In its harmonic spectrum, by frozen waves, a mode at Γ or on the zone's boundary is too soft, beside the calculation's noise, to be sure of its frequency or that it's real."]}, "run_times": {"this_property": ["Drawing of randomly displaced supercells: 2 s on 4 vCPUs (AMD EPYC).", "r²SCAN single point, 52 runs: from 12 s (90 atoms, 4 k-points) to 49 s (150 atoms, 4 k-points) on 16 vCPUs (AMD EPYC), summing to 20 min.", "r²SCAN DFPT permittivity and Born charges with their ground state (30 atoms, 16 k-points, further k-points of its own for the field's response): 18 s on 16 vCPUs (AMD EPYC).", "phono3py, harmonic phonons, after a fit of force constants to given forces (30 atoms, 150 q-points): 2.1 min on 16 vCPUs (AMD EPYC).", "phono3py, phonon Boltzmann transport by relaxation times with three-phonon scattering, after a fit of force constants to given forces (30 atoms, 150 q-points): 2.9 min on 16 vCPUs (AMD EPYC).", "Together these used 6.6 vCPU-hours."]}}